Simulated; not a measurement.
{"material": "amorphous Tb₀.₇La₀.₃O₁.₅ on GaN", "family": "amorphous insulators on GaN and silicon carbide", "design": {"channel": "GaN", "host": "Tb", "guest": "La", "share": 0.3, "nitrogen": 0}, "what": "one periodic stack of amorphous Tb₀.₇La₀.₃O₁.₅ and GaN(0001), with two interfaces", "formula": "Ga120La12Tb28H18N120O69", "method": "Quenched from the melt with the learned potential PET-MAD, and partly relaxed in r²SCAN (our DFT code) with the channel's inner planes held. The barriers use this stack's line-up, HSE06 edges for the channel, and dielectric-dependent PBE0 edges for the vibrating glass. The channel is two mirrored halves, whose backs are capped with hydrogen and face each other across a gap.", "check_against_measurements": {"summary": "Barriers for holes were compared with 18 photoemission values from three groups, mostly of simple oxides on GaN. A change of insulator within one group's values was 0.63 eV off, against 1.03 eV for predicting no change, but among the metal oxides alone it was hardly better than predicting no change. Barriers for electrons failed the same check (1.6 eV off, no better than no change), and oxynitrides, the interface's own dipole and the other properties are unchecked.", "properties": {"barrier for holes": {"bar": "missed, with an error in a change of 0.63 eV, where 0.5 was allowed and predicting no change gives 1.03", "least_change_taken_as_resolved": "0.65 eV"}}, "failed": {"barrier for electrons": "an error in a change of 1.63 eV, against a bar of 0.50 and 1.60 for predicting no change"}}, "known_limit": "Against 12 measured cases on GaN and SiC, ten of this method's conduction edges were within about 0.8 eV, as often high as low. MgO's was about 3 eV too low, and that of an oxide of Al and Ti 1.5 eV too high. So a change in the barrier for electrons between insulators was no better than predicting none. Where our DFT code holds a lanthanide's 4f shell in the core, it uses pslibrary's PAW files with an added f projector. That projector was set by agreement with VASP, so a repeat in VASP isn't wholly independent.", "caveats": ["The learned potential treated Tb as Y. DFT has Tb with its 4f shell in the core, so the edges leave out any 4f levels.", "By our own rule, a cell is partly crystallised if its cations' strongest Bragg peak is over half a perfect crystal's. Glassy ones have 0.15 to 0.4 of it, and some lie between.", "The hybrid's gaps of these glasses can miss those of real films by about 2 eV either way. Silica's is 9.9 eV against a measured 8.9 (Afanas'ev and Stesmans, 2000), and MgO's barriers on GaN are 2.3 eV for holes and 0.1 for electrons, against a measured 1.2 and 2.8 (Supardan and colleagues, 2019)."], "quench_ps": 13.8, "partly_crystallised": false, "strongest_bragg_peak_of_the_cations": 0.292, "barriers_ev": {"electrons": 2.354, "holes": -0.158}, "r2scan_gap_at_one_k_point_ev": 1.631, "largest_force_left_ev_angstrom": 0.121, "structure_from_learned_potential": {"lattice_angstrom": [[9.567, 5.524, 0.0], [-9.567, 5.524, 0.0], [0.0, 0.0, 48.677]], "sites_fractional": [["Ga", 0.0023, 0.5043, 0.5767], ["Ga", 0.1662, 0.8344, 0.5777], ["Ga", 0.9994, 0.0028, 0.5773], ["Ga", 0.1643, 0.3318, 0.5691], ["Ga", 0.3326, 0.671, 0.5768], ["Ga", 0.3327, 0.1653, 0.5782], ["Ga", 0.4998, 0.499, 0.5682], ["Ga", 0.6697, 0.8387, 0.5771], ["Ga", 0.4998, 0.999, 0.5811], ["Ga", 0.665, 0.3369, 0.5784], ["Ga", 0.8355, 0.667, 0.5695], ["Ga", 0.8311, 0.1717, 0.5769], ["N", 0.1671, 0.6694, 0.5628], ["N", 0.3344, 0.0005, 0.5645], ["N", 0.1681, 0.1669, 0.5627], ["N", 0.3331, 0.5013, 0.5628], ["N", 0.5016, 0.8346, 0.5639], ["N", 0.4976, 0.3317, 0.5628], ["N", 0.6669, 0.6676, 0.5628], ["N", 0.8345, 0.0051, 0.5634], ["N", 0.6622, 0.1689, 0.5645], ["N", 0.8326, 0.4991, 0.5625], ["N", 0.9995, 0.8365, 0.563], ["N", 0.0005, 0.3367, 0.5625], ["Ga", 0.1666, 0.6675, 0.5232], ["Ga", 0.3346, 0.9995, 0.5243], ["Ga", 0.1673, 0.1647, 0.5224], ["Ga", 0.3327, 0.5018, 0.5213], ["Ga", 0.5004, 0.835, 0.5239], ["Ga", 0.4998, 0.33, 0.5224], ["Ga", 0.6677, 0.6693, 0.5213], ["Ga", 0.8338, 0.0013, 0.5235], ["Ga", 0.6647, 0.1656, 0.5242], ["Ga", 0.8329, 0.4977, 0.5223], ["Ga", 0.0026, 0.8357, 0.5224], ["Ga", 0.9976, 0.3333, 0.5222], ["N", 0.0, 0.5, 0.5099], ["N", 0.1667, 0.8333, 0.5099], ["N", 0.0, 0.0, 0.5099], ["N", 0.1667, 0.3333, 0.5099], ["N", 0.3333, 0.6667, 0.5099], ["N", 0.3333, 0.1667, 0.5099], ["N", 0.5, 0.5, 0.5099], ["N", 0.6667, 0.8333, 0.5099], ["N", 0.5, 0.0, 0.5099], ["N", 0.6667, 0.3333, 0.5099], ["N", 0.8333, 0.6667, 0.5099], ["N", 0.8333, 0.1667, 0.5099], ["Ga", 0.0, 0.5, 0.4697], ["Ga", 0.1667, 0.8333, 0.4697], ["Ga", 0.0, 0.0, 0.4697], ["Ga", 0.1667, 0.3333, 0.4697], ["Ga", 0.3333, 0.6667, 0.4697], ["Ga", 0.3333, 0.1667, 0.4697], ["Ga", 0.5, 0.5, 0.4697], ["Ga", 0.6667, 0.8333, 0.4697], ["Ga", 0.5, 0.0, 0.4697], ["Ga", 0.6667, 0.3333, 0.4697], ["Ga", 0.8333, 0.6667, 0.4697], ["Ga", 0.8333, 0.1667, 0.4697], ["N", 0.1667, 0.6667, 0.4565], ["N", 0.3333, 1.0, 0.4565], ["N", 0.1667, 0.1667, 0.4565], ["N", 0.3333, 0.5, 0.4565], ["N", 0.5, 0.8333, 0.4565], ["N", 0.5, 0.3333, 0.4565], ["N", 0.6667, 0.6667, 0.4565], ["N", 0.8333, 1.0, 0.4565], ["N", 0.6667, 0.1667, 0.4565], ["N", 0.8333, 0.5, 0.4565], ["N", 0.0, 0.8333, 0.4565], ["N", 1.0, 0.3333, 0.4565], ["Ga", 0.1667, 0.6667, 0.4163], ["Ga", 0.3333, 1.0, 0.4163], ["Ga", 0.1667, 0.1667, 0.4163], ["Ga", 0.3333, 0.5, 0.4163], ["Ga", 0.5, 0.8333, 0.4163], ["Ga", 0.5, 0.3333, 0.4163], ["Ga", 0.6667, 0.6667, 0.4163], ["Ga", 0.8333, 1.0, 0.4163], ["Ga", 0.6667, 0.1667, 0.4163], ["Ga", 0.8333, 0.5, 0.4163], ["Ga", 0.0, 0.8333, 0.4163], ["Ga", 1.0, 0.3333, 0.4163], ["N", 0.0, 0.5, 0.4032], ["N", 0.1667, 0.8333, 0.4032], ["N", 0.0, 0.0, 0.4032], ["N", 0.1667, 0.3333, 0.4032], ["N", 0.3333, 0.6667, 0.4032], ["N", 0.3333, 0.1667, 0.4032], ["N", 0.5, 0.5, 0.4032], ["N", 0.6667, 0.8333, 0.4032], ["N", 0.5, 0.0, 0.4032], ["N", 0.6667, 0.3333, 0.4032], ["N", 0.8333, 0.6667, 0.4032], ["N", 0.8333, 0.1667, 0.4032], ["Ga", 0.0, 0.5, 0.363], ["Ga", 0.1667, 0.8333, 0.363], ["Ga", 0.0, 0.0, 0.363], ["Ga", 0.1667, 0.3333, 0.363], ["Ga", 0.3333, 0.6667, 0.363], ["Ga", 0.3333, 0.1667, 0.363], ["Ga", 0.5, 0.5, 0.363], ["Ga", 0.6667, 0.8333, 0.363], ["Ga", 0.5, 0.0, 0.363], ["Ga", 0.6667, 0.3333, 0.363], ["Ga", 0.8333, 0.6667, 0.363], ["Ga", 0.8333, 0.1667, 0.363], ["N", 0.1667, 0.6667, 0.3498], ["N", 0.3333, 1.0, 0.3498], ["N", 0.1667, 0.1667, 0.3498], ["N", 0.3333, 0.5, 0.3498], ["N", 0.5, 0.8333, 0.3498], ["N", 0.5, 0.3333, 0.3498], ["N", 0.6667, 0.6667, 0.3498], ["N", 0.8333, 1.0, 0.3498], ["N", 0.6667, 0.1667, 0.3498], ["N", 0.8333, 0.5, 0.3498], ["N", 0.0, 0.8333, 0.3498], ["N", 1.0, 0.3333, 0.3498], ["H", 0.3333, 1.0, 0.3289], ["H", 0.1667, 0.1667, 0.3289], ["H", 0.3333, 0.5, 0.3289], ["H", 0.5, 0.8333, 0.3289], ["H", 0.6667, 0.6667, 0.3289], ["H", 0.6667, 0.1667, 0.3289], ["H", 0.8333, 0.5, 0.3289], ["H", 0.0, 0.8333, 0.3289], ["H", 1.0, 0.3333, 0.3289], ["Ga", 0.0013, 0.495, 0.0106], ["Ga", 0.1601, 0.8319, 0.9963], ["Ga", 0.0011, 0.9993, 0.0024], ["Ga", 0.175, 0.3326, 0.0002], ["Ga", 0.3274, 0.6584, 0.9981], ["Ga", 0.334, 0.1637, 0.0063], ["Ga", 0.5029, 0.5013, 0.9997], ["Ga", 0.6761, 0.8298, 0.9949], ["Ga", 0.5092, 0.9929, 0.9943], ["Ga", 0.6601, 0.326, 0.0005], ["Ga", 0.833, 0.657, 0.9999], ["Ga", 0.8422, 0.1718, 0.0011], ["N", 0.1661, 0.6698, 0.0132], ["N", 0.3371, 0.9945, 0.0093], ["N", 0.1691, 0.1645, 0.0152], ["N", 0.337, 0.5003, 0.0137], ["N", 0.5019, 0.8255, 0.0096], ["N", 0.4987, 0.3326, 0.0142], ["N", 0.6714, 0.666, 0.0126], ["N", 0.8315, 0.9991, 0.0128], ["N", 0.6666, 0.1611, 0.0122], ["N", 0.8298, 0.4901, 0.0144], ["N", 0.9978, 0.8281, 0.0133], ["N", 0.0099, 0.3326, 0.0157], ["Ga", 0.1703, 0.6705, 0.0539], ["Ga", 0.3344, 0.9972, 0.0526], ["Ga", 0.166, 0.1667, 0.0548], ["Ga", 0.3341, 0.5005, 0.0532], ["Ga", 0.5015, 0.8324, 0.0512], ["Ga", 0.5007, 0.3351, 0.0543], ["Ga", 0.6673, 0.6679, 0.0526], ["Ga", 0.8315, 0.9984, 0.053], ["Ga", 0.6659, 0.1649, 0.0526], ["Ga", 0.8304, 0.4994, 0.0547], ["Ga", 0.9999, 0.8322, 0.0531], ["Ga", 0.0011, 0.3304, 0.0554], ["N", 0.0, 0.5, 0.0665], ["N", 0.1667, 0.8333, 0.0665], ["N", 0.0, 0.0, 0.0665], ["N", 0.1667, 0.3333, 0.0665], ["N", 0.3333, 0.6667, 0.0665], ["N", 0.3333, 0.1667, 0.0665], ["N", 0.5, 0.5, 0.0665], ["N", 0.6667, 0.8333, 0.0665], ["N", 0.5, 0.0, 0.0665], ["N", 0.6667, 0.3333, 0.0665], ["N", 0.8333, 0.6667, 0.0665], ["N", 0.8333, 0.1667, 0.0665], ["Ga", 0.0, 0.5, 0.1067], ["Ga", 0.1667, 0.8333, 0.1067], ["Ga", 0.0, 0.0, 0.1067], ["Ga", 0.1667, 0.3333, 0.1067], ["Ga", 0.3333, 0.6667, 0.1067], ["Ga", 0.3333, 0.1667, 0.1067], ["Ga", 0.5, 0.5, 0.1067], ["Ga", 0.6667, 0.8333, 0.1067], ["Ga", 0.5, 0.0, 0.1067], ["Ga", 0.6667, 0.3333, 0.1067], ["Ga", 0.8333, 0.6667, 0.1067], ["Ga", 0.8333, 0.1667, 0.1067], ["N", 0.1667, 0.6667, 0.1199], ["N", 0.3333, 1.0, 0.1199], ["N", 0.1667, 0.1667, 0.1199], ["N", 0.3333, 0.5, 0.1199], ["N", 0.5, 0.8333, 0.1199], ["N", 0.5, 0.3333, 0.1199], ["N", 0.6667, 0.6667, 0.1199], ["N", 0.8333, 1.0, 0.1199], ["N", 0.6667, 0.1667, 0.1199], ["N", 0.8333, 0.5, 0.1199], ["N", 0.0, 0.8333, 0.1199], ["N", 1.0, 0.3333, 0.1199], ["Ga", 0.1667, 0.6667, 0.1601], ["Ga", 0.3333, 1.0, 0.1601], ["Ga", 0.1667, 0.1667, 0.1601], ["Ga", 0.3333, 0.5, 0.1601], ["Ga", 0.5, 0.8333, 0.1601], ["Ga", 0.5, 0.3333, 0.1601], ["Ga", 0.6667, 0.6667, 0.1601], ["Ga", 0.8333, 1.0, 0.1601], ["Ga", 0.6667, 0.1667, 0.1601], ["Ga", 0.8333, 0.5, 0.1601], ["Ga", 0.0, 0.8333, 0.1601], ["Ga", 1.0, 0.3333, 0.1601], ["N", 0.0, 0.5, 0.1732], ["N", 0.1667, 0.8333, 0.1732], ["N", 0.0, 0.0, 0.1732], ["N", 0.1667, 0.3333, 0.1732], ["N", 0.3333, 0.6667, 0.1732], ["N", 0.3333, 0.1667, 0.1732], ["N", 0.5, 0.5, 0.1732], ["N", 0.6667, 0.8333, 0.1732], ["N", 0.5, 0.0, 0.1732], ["N", 0.6667, 0.3333, 0.1732], ["N", 0.8333, 0.6667, 0.1732], ["N", 0.8333, 0.1667, 0.1732], ["Ga", 0.0, 0.5, 0.2134], ["Ga", 0.1667, 0.8333, 0.2134], ["Ga", 0.0, 0.0, 0.2134], ["Ga", 0.1667, 0.3333, 0.2134], ["Ga", 0.3333, 0.6667, 0.2134], ["Ga", 0.3333, 0.1667, 0.2134], ["Ga", 0.5, 0.5, 0.2134], ["Ga", 0.6667, 0.8333, 0.2134], ["Ga", 0.5, 0.0, 0.2134], ["Ga", 0.6667, 0.3333, 0.2134], ["Ga", 0.8333, 0.6667, 0.2134], ["Ga", 0.8333, 0.1667, 0.2134], ["N", 0.1667, 0.6667, 0.2266], ["N", 0.3333, 1.0, 0.2266], ["N", 0.1667, 0.1667, 0.2266], ["N", 0.3333, 0.5, 0.2266], ["N", 0.5, 0.8333, 0.2266], ["N", 0.5, 0.3333, 0.2266], ["N", 0.6667, 0.6667, 0.2266], ["N", 0.8333, 1.0, 0.2266], ["N", 0.6667, 0.1667, 0.2266], ["N", 0.8333, 0.5, 0.2266], ["N", 0.0, 0.8333, 0.2266], ["N", 1.0, 0.3333, 0.2266], ["H", 0.3333, 1.0, 0.2475], ["H", 0.1667, 0.1667, 0.2475], ["H", 0.3333, 0.5, 0.2475], ["H", 0.5, 0.8333, 0.2475], ["H", 0.6667, 0.6667, 0.2475], ["H", 0.6667, 0.1667, 0.2475], ["H", 0.8333, 0.5, 0.2475], ["H", 0.0, 0.8333, 0.2475], ["H", 1.0, 0.3333, 0.2475], ["La", 0.1862, 0.1748, 0.8018], ["Tb", 0.1646, 0.1685, 0.7015], ["O", 0.8404, 0.3608, 0.7933], ["Tb", 0.2737, 0.3558, 0.8728], ["O", 0.5171, 0.6329, 0.7671], ["La", 0.8521, 0.0324, 0.6417], ["O", 0.627, 0.5036, 0.8399], ["O", 0.8375, 0.6201, 0.9629], ["O", 0.8578, 0.4314, 0.8499], ["Tb", 0.167, 0.9989, 0.6428], ["O", 0.4785, 0.4452, 0.9045], ["O", 0.6836, 0.8497, 0.8802], ["Tb", 0.9352, 0.6252, 0.8745], ["O", 0.1478, 0.3417, 0.9087], ["O", 0.5462, 0.2518, 0.7522], ["O", 0.3223, 0.6474, 0.6136], ["O", 0.9912, 0.5193, 0.6698], ["O", 0.8523, 0.3342, 0.7319], ["O", 0.8271, 0.128, 0.8514], ["O", 0.8366, 0.2012, 0.6724], ["O", 0.9041, 0.7783, 0.8512], ["Tb", 0.8254, 0.3529, 0.641], ["O", 0.662, 0.3745, 0.6146], ["O", 0.2617, 0.6083, 0.9629], ["Tb", 0.3464, 0.5093, 0.6921], ["O", 0.7187, 0.8294, 0.9574], ["Tb", 0.0529, 0.4884, 0.8189], ["O", 0.3448, 0.3619, 0.7235], ["O", 0.1106, 0.6993, 0.8427], ["O", 0.9901, 0.1804, 0.7253], ["La", 0.8943, 0.5464, 0.7571], ["Tb", 0.6218, 0.6258, 0.8765], ["Tb", 0.2106, 0.7413, 0.7067], ["O", 0.4218, 0.3679, 0.795], ["Tb", 0.2897, 0.6632, 0.8753], ["O", 0.6244, 0.3107, 0.9638], ["Tb", 0.4976, 0.5829, 0.8144], ["O", 0.502, 0.9806, 0.6182], ["O", 0.1921, 0.5403, 0.7193], ["La", 0.9318, 0.9872, 0.8673], ["O", 0.4991, 0.5341, 0.6582], ["La", 0.4859, 0.0127, 0.6642], ["O", 0.8, 0.6592, 0.9063], ["La", 0.2846, 0.6004, 0.7651], ["O", 0.0012, 0.9966, 0.9104], ["O", 0.8909, 0.238, 0.9656], ["La", 0.5031, 0.0281, 0.7612], ["O", 0.0179, 0.018, 0.6139], ["La", 0.7529, 0.0131, 0.7102], ["O", 0.9996, 0.9795, 0.6746], ["Tb", 0.0038, 0.3639, 0.6985], ["O", 0.6895, 0.8254, 0.6136], ["Tb", 0.0153, 0.167, 0.9384], ["O", 0.1182, 0.8039, 0.9593], ["O", 0.1143, 0.3723, 0.7873], ["O", 0.1969, 0.9645, 0.8052], ["O", 0.1341, 0.4399, 0.857], ["La", 0.054, 0.5836, 0.9446], ["Tb", 0.3441, 0.4914, 0.9371], ["Tb", 0.9154, 0.2135, 0.7678], ["Tb", 0.6278, 0.9472, 0.8416], ["O", 0.994, 0.5063, 0.6133], ["O", 0.2311, 0.8641, 0.6684], ["La", 0.6594, 0.3281, 0.8221], ["Tb", 0.7513, 0.8398, 0.7732], ["O", 0.8128, 0.3973, 0.9162], ["Tb", 0.997, 0.7778, 0.8113], ["O", 0.623, 0.2791, 0.6673], ["O", 0.0997, 0.6275, 0.9009], ["O", 0.8411, 0.1968, 0.6137], ["Tb", 0.5108, 0.4347, 0.7528], ["O", 0.0173, 0.0136, 0.9658], ["O", 0.5303, 0.0433, 0.8111], ["O", 0.4175, 0.5656, 0.8569], ["O", 0.8243, 0.6836, 0.7814], ["O", 0.7002, 0.5103, 0.7226], ["O", 0.7067, 0.0162, 0.7582], ["O", 0.0111, 0.7123, 0.7211], ["Tb", 0.5067, 0.7226, 0.6406], ["O", 0.9521, 0.042, 0.7858], ["Tb", 0.6573, 0.2928, 0.7124], ["O", 0.7771, 0.8278, 0.7261], ["Tb", 0.7158, 0.2039, 0.9422], ["O", 0.6593, 0.8069, 0.8156], ["O", 0.1605, 0.1715, 0.8481], ["Tb", 0.4822, 0.3298, 0.6454], ["O", 0.3286, 0.6681, 0.8101], ["O", 0.3322, 0.8145, 0.7445], ["O", 0.3346, 0.1776, 0.6152], ["O", 0.6366, 0.9021, 0.6678], ["La", 0.9222, 0.3083, 0.8821], ["Tb", 0.1623, 0.6653, 0.6401], ["O", 0.3195, 0.1624, 0.6717], ["Tb", 0.3104, 0.8551, 0.821], ["O", 0.1477, 0.8261, 0.6146], ["Tb", 0.929, 0.8292, 0.9411], ["O", 0.0786, 0.6503, 0.7875], ["O", 0.1663, 0.3302, 0.6777], ["O", 0.5134, 0.5085, 0.9625], ["O", 0.3375, 0.6899, 0.6716], ["O", 0.4235, 0.6865, 0.9115], ["O", 0.5607, 0.0604, 0.7106], ["La", 0.8453, 0.7217, 0.6979], ["O", 0.5541, 0.9925, 0.9571], ["Tb", 0.6593, 0.4793, 0.935], ["Tb", 0.6159, 0.8765, 0.9238], ["O", 0.4175, 0.8706, 0.8592], ["O", 0.1925, 0.3173, 0.9638], ["O", 0.7992, 0.1067, 0.9142]]}, "structure_after_r2scan": {"lattice_angstrom": [[9.567, 5.524, 0.0], [-9.567, 5.524, 0.0], [0.0, 0.0, 48.677]], "sites_fractional": [["Ga", 0.0033, 0.5054, 0.5769], ["Ga", 0.1662, 0.8352, 0.5781], ["Ga", 0.999, 0.0033, 0.5774], ["Ga", 0.1646, 0.3319, 0.5699], ["Ga", 0.3326, 0.6715, 0.5773], ["Ga", 0.3327, 0.166, 0.5782], ["Ga", 0.5006, 0.4987, 0.5692], ["Ga", 0.6702, 0.8393, 0.5774], ["Ga", 0.4996, 0.9989, 0.5809], ["Ga", 0.6651, 0.338, 0.5784], ["Ga", 0.8352, 0.6665, 0.5707], ["Ga", 0.8309, 0.1724, 0.5769], ["N", 0.1682, 0.6709, 0.5629], ["N", 0.3342, 0.0011, 0.5645], ["N", 0.168, 0.1672, 0.5626], ["N", 0.3336, 0.5015, 0.563], ["N", 0.5018, 0.8342, 0.5638], ["N", 0.4977, 0.3317, 0.5625], ["N", 0.6673, 0.6679, 0.5628], ["N", 0.8344, 0.0059, 0.5633], ["N", 0.662, 0.1696, 0.5644], ["N", 0.8335, 0.4999, 0.5624], ["N", 0.9988, 0.8363, 0.5631], ["N", 0.0013, 0.3375, 0.5626], ["Ga", 0.1669, 0.6679, 0.5235], ["Ga", 0.3345, 0.9996, 0.5245], ["Ga", 0.1672, 0.165, 0.5227], ["Ga", 0.3328, 0.5018, 0.5219], ["Ga", 0.5004, 0.8349, 0.5241], ["Ga", 0.4997, 0.3303, 0.5226], ["Ga", 0.6677, 0.6691, 0.5218], ["Ga", 0.8337, 0.0013, 0.5236], ["Ga", 0.6646, 0.1658, 0.5244], ["Ga", 0.8331, 0.4982, 0.5226], ["Ga", 0.0021, 0.8354, 0.5229], ["Ga", 0.998, 0.3335, 0.5225], ["N", 0.0, 0.5, 0.5099], ["N", 0.1667, 0.8333, 0.5099], ["N", 0.0, 0.0, 0.5099], ["N", 0.1667, 0.3333, 0.5099], ["N", 0.3333, 0.6667, 0.5099], ["N", 0.3333, 0.1667, 0.5099], ["N", 0.5, 0.5, 0.5099], ["N", 0.6667, 0.8333, 0.5099], ["N", 0.5, 0.0, 0.5099], ["N", 0.6667, 0.3333, 0.5099], ["N", 0.8333, 0.6667, 0.5099], ["N", 0.8333, 0.1667, 0.5099], ["Ga", 0.0, 0.5, 0.4697], ["Ga", 0.1667, 0.8333, 0.4697], ["Ga", 0.0, 0.0, 0.4697], ["Ga", 0.1667, 0.3333, 0.4697], ["Ga", 0.3333, 0.6667, 0.4697], ["Ga", 0.3333, 0.1667, 0.4697], ["Ga", 0.5, 0.5, 0.4697], ["Ga", 0.6667, 0.8333, 0.4697], ["Ga", 0.5, 0.0, 0.4697], ["Ga", 0.6667, 0.3333, 0.4697], ["Ga", 0.8333, 0.6667, 0.4697], ["Ga", 0.8333, 0.1667, 0.4697], ["N", 0.1667, 0.6667, 0.4565], ["N", 0.3333, 1.0, 0.4565], ["N", 0.1667, 0.1667, 0.4565], ["N", 0.3333, 0.5, 0.4565], ["N", 0.5, 0.8333, 0.4565], ["N", 0.5, 0.3333, 0.4565], ["N", 0.6667, 0.6667, 0.4565], ["N", 0.8333, 1.0, 0.4565], ["N", 0.6667, 0.1667, 0.4565], ["N", 0.8333, 0.5, 0.4565], ["N", 0.0, 0.8333, 0.4565], ["N", 1.0, 0.3333, 0.4565], ["Ga", 0.1667, 0.6667, 0.4163], ["Ga", 0.3333, 1.0, 0.4163], ["Ga", 0.1667, 0.1667, 0.4163], ["Ga", 0.3333, 0.5, 0.4163], ["Ga", 0.5, 0.8333, 0.4163], ["Ga", 0.5, 0.3333, 0.4163], ["Ga", 0.6667, 0.6667, 0.4163], ["Ga", 0.8333, 1.0, 0.4163], ["Ga", 0.6667, 0.1667, 0.4163], ["Ga", 0.8333, 0.5, 0.4163], ["Ga", 0.0, 0.8333, 0.4163], ["Ga", 1.0, 0.3333, 0.4163], ["N", 0.0, 0.5, 0.4032], ["N", 0.1667, 0.8333, 0.4032], ["N", 0.0, 0.0, 0.4032], ["N", 0.1667, 0.3333, 0.4032], ["N", 0.3333, 0.6667, 0.4032], ["N", 0.3333, 0.1667, 0.4032], ["N", 0.5, 0.5, 0.4032], ["N", 0.6667, 0.8333, 0.4032], ["N", 0.5, 0.0, 0.4032], ["N", 0.6667, 0.3333, 0.4032], ["N", 0.8333, 0.6667, 0.4032], ["N", 0.8333, 0.1667, 0.4032], ["Ga", 0.0, 0.5, 0.363], ["Ga", 0.1667, 0.8333, 0.363], ["Ga", 0.0, 0.0, 0.363], ["Ga", 0.1667, 0.3333, 0.363], ["Ga", 0.3333, 0.6667, 0.363], ["Ga", 0.3333, 0.1667, 0.363], ["Ga", 0.5, 0.5, 0.363], ["Ga", 0.6667, 0.8333, 0.363], ["Ga", 0.5, 0.0, 0.363], ["Ga", 0.6667, 0.3333, 0.363], ["Ga", 0.8333, 0.6667, 0.363], ["Ga", 0.8333, 0.1667, 0.363], ["N", 0.1667, 0.6667, 0.3498], ["N", 0.3333, 1.0, 0.3498], ["N", 0.1667, 0.1667, 0.3498], ["N", 0.3333, 0.5, 0.3498], ["N", 0.5, 0.8333, 0.3498], ["N", 0.5, 0.3333, 0.3498], ["N", 0.6667, 0.6667, 0.3498], ["N", 0.8333, 1.0, 0.3498], ["N", 0.6667, 0.1667, 0.3498], ["N", 0.8333, 0.5, 0.3498], ["N", 0.0, 0.8333, 0.3498], ["N", 1.0, 0.3333, 0.3498], ["H", 0.3333, 1.0, 0.3289], ["H", 0.1667, 0.1667, 0.3289], ["H", 0.3333, 0.5, 0.3289], ["H", 0.5, 0.8333, 0.3289], ["H", 0.6667, 0.6667, 0.3289], ["H", 0.6667, 0.1667, 0.3289], ["H", 0.8333, 0.5, 0.3289], ["H", 0.0, 0.8333, 0.3289], ["H", 1.0, 0.3333, 0.3289], ["Ga", 0.0008, 0.4961, 0.0096], ["Ga", 0.1574, 0.832, 0.9966], ["Ga", 0.9996, 0.001, 0.0021], ["Ga", 0.1734, 0.3335, 0.0001], ["Ga", 0.324, 0.6591, 0.9983], ["Ga", 0.3337, 0.1665, 0.0056], ["Ga", 0.5009, 0.5036, 0.9997], ["Ga", 0.6738, 0.8314, 0.995], ["Ga", 0.506, 0.9937, 0.9949], ["Ga", 0.6582, 0.3284, 0.0006], ["Ga", 0.8312, 0.6588, 0.9997], ["Ga", 0.8392, 0.1738, 0.0012], ["N", 0.1642, 0.6712, 0.0138], ["N", 0.3352, 0.9961, 0.0098], ["N", 0.1683, 0.1652, 0.0151], ["N", 0.3348, 0.5013, 0.0138], ["N", 0.4998, 0.8262, 0.01], ["N", 0.4971, 0.3351, 0.0145], ["N", 0.6702, 0.6679, 0.0128], ["N", 0.83, 0.0013, 0.0128], ["N", 0.6643, 0.1629, 0.0125], ["N", 0.8295, 0.4918, 0.0142], ["N", 0.9957, 0.8298, 0.0134], ["N", 0.0084, 0.3335, 0.0156], ["Ga", 0.1695, 0.6702, 0.0539], ["Ga", 0.3341, 0.9976, 0.0523], ["Ga", 0.1661, 0.1668, 0.0545], ["Ga", 0.3339, 0.5006, 0.0531], ["Ga", 0.5012, 0.8323, 0.0511], ["Ga", 0.5002, 0.3352, 0.0542], ["Ga", 0.6672, 0.6682, 0.0525], ["Ga", 0.8312, 0.9988, 0.0527], ["Ga", 0.6655, 0.1652, 0.0525], ["Ga", 0.8306, 0.4996, 0.0544], ["Ga", 0.9995, 0.8324, 0.053], ["Ga", 0.0011, 0.331, 0.055], ["N", 0.0, 0.5, 0.0665], ["N", 0.1667, 0.8333, 0.0665], ["N", 0.0, 0.0, 0.0665], ["N", 0.1667, 0.3333, 0.0665], ["N", 0.3333, 0.6667, 0.0665], ["N", 0.3333, 0.1667, 0.0665], ["N", 0.5, 0.5, 0.0665], ["N", 0.6667, 0.8333, 0.0665], ["N", 0.5, 0.0, 0.0665], ["N", 0.6667, 0.3333, 0.0665], ["N", 0.8333, 0.6667, 0.0665], ["N", 0.8333, 0.1667, 0.0665], ["Ga", 0.0, 0.5, 0.1067], ["Ga", 0.1667, 0.8333, 0.1067], ["Ga", 0.0, 0.0, 0.1067], ["Ga", 0.1667, 0.3333, 0.1067], ["Ga", 0.3333, 0.6667, 0.1067], ["Ga", 0.3333, 0.1667, 0.1067], ["Ga", 0.5, 0.5, 0.1067], ["Ga", 0.6667, 0.8333, 0.1067], ["Ga", 0.5, 0.0, 0.1067], ["Ga", 0.6667, 0.3333, 0.1067], ["Ga", 0.8333, 0.6667, 0.1067], ["Ga", 0.8333, 0.1667, 0.1067], ["N", 0.1667, 0.6667, 0.1199], ["N", 0.3333, 1.0, 0.1199], ["N", 0.1667, 0.1667, 0.1199], ["N", 0.3333, 0.5, 0.1199], ["N", 0.5, 0.8333, 0.1199], ["N", 0.5, 0.3333, 0.1199], ["N", 0.6667, 0.6667, 0.1199], ["N", 0.8333, 1.0, 0.1199], ["N", 0.6667, 0.1667, 0.1199], ["N", 0.8333, 0.5, 0.1199], ["N", 0.0, 0.8333, 0.1199], ["N", 1.0, 0.3333, 0.1199], ["Ga", 0.1667, 0.6667, 0.1601], ["Ga", 0.3333, 1.0, 0.1601], ["Ga", 0.1667, 0.1667, 0.1601], ["Ga", 0.3333, 0.5, 0.1601], ["Ga", 0.5, 0.8333, 0.1601], ["Ga", 0.5, 0.3333, 0.1601], ["Ga", 0.6667, 0.6667, 0.1601], ["Ga", 0.8333, 1.0, 0.1601], ["Ga", 0.6667, 0.1667, 0.1601], ["Ga", 0.8333, 0.5, 0.1601], ["Ga", 0.0, 0.8333, 0.1601], ["Ga", 1.0, 0.3333, 0.1601], ["N", 0.0, 0.5, 0.1732], ["N", 0.1667, 0.8333, 0.1732], ["N", 0.0, 0.0, 0.1732], ["N", 0.1667, 0.3333, 0.1732], ["N", 0.3333, 0.6667, 0.1732], ["N", 0.3333, 0.1667, 0.1732], ["N", 0.5, 0.5, 0.1732], ["N", 0.6667, 0.8333, 0.1732], ["N", 0.5, 0.0, 0.1732], ["N", 0.6667, 0.3333, 0.1732], ["N", 0.8333, 0.6667, 0.1732], ["N", 0.8333, 0.1667, 0.1732], ["Ga", 0.0, 0.5, 0.2134], ["Ga", 0.1667, 0.8333, 0.2134], ["Ga", 0.0, 0.0, 0.2134], ["Ga", 0.1667, 0.3333, 0.2134], ["Ga", 0.3333, 0.6667, 0.2134], ["Ga", 0.3333, 0.1667, 0.2134], ["Ga", 0.5, 0.5, 0.2134], ["Ga", 0.6667, 0.8333, 0.2134], ["Ga", 0.5, 0.0, 0.2134], ["Ga", 0.6667, 0.3333, 0.2134], ["Ga", 0.8333, 0.6667, 0.2134], ["Ga", 0.8333, 0.1667, 0.2134], ["N", 0.1667, 0.6667, 0.2266], ["N", 0.3333, 1.0, 0.2266], ["N", 0.1667, 0.1667, 0.2266], ["N", 0.3333, 0.5, 0.2266], ["N", 0.5, 0.8333, 0.2266], ["N", 0.5, 0.3333, 0.2266], ["N", 0.6667, 0.6667, 0.2266], ["N", 0.8333, 1.0, 0.2266], ["N", 0.6667, 0.1667, 0.2266], ["N", 0.8333, 0.5, 0.2266], ["N", 0.0, 0.8333, 0.2266], ["N", 1.0, 0.3333, 0.2266], ["H", 0.3333, 1.0, 0.2475], ["H", 0.1667, 0.1667, 0.2475], ["H", 0.3333, 0.5, 0.2475], ["H", 0.5, 0.8333, 0.2475], ["H", 0.6667, 0.6667, 0.2475], ["H", 0.6667, 0.1667, 0.2475], ["H", 0.8333, 0.5, 0.2475], ["H", 0.0, 0.8333, 0.2475], ["H", 1.0, 0.3333, 0.2475], ["La", 0.1835, 0.1816, 0.8019], ["Tb", 0.1684, 0.1801, 0.7019], ["O", 0.8387, 0.3636, 0.7919], ["Tb", 0.2627, 0.3642, 0.873], ["O", 0.5096, 0.6393, 0.7675], ["La", 0.8531, 0.0381, 0.6418], ["O", 0.6254, 0.5148, 0.8411], ["O", 0.8308, 0.621, 0.963], ["O", 0.8482, 0.4357, 0.8486], ["Tb", 0.1681, 0.0066, 0.6433], ["O", 0.4689, 0.4516, 0.9048], ["O", 0.6719, 0.8583, 0.8799], ["Tb", 0.9208, 0.6284, 0.8734], ["O", 0.1367, 0.3493, 0.9095], ["O", 0.5598, 0.2692, 0.7529], ["O", 0.3213, 0.646, 0.6138], ["O", 0.9883, 0.526, 0.6694], ["O", 0.8509, 0.3376, 0.731], ["O", 0.8181, 0.1332, 0.8512], ["O", 0.8407, 0.2099, 0.6719], ["O", 0.8956, 0.7866, 0.8511], ["Tb", 0.8258, 0.3588, 0.6408], ["O", 0.6627, 0.386, 0.6138], ["O", 0.2499, 0.6064, 0.964], ["Tb", 0.3545, 0.5242, 0.694], ["O", 0.7159, 0.8341, 0.9576], ["Tb", 0.0399, 0.4896, 0.819], ["O", 0.3462, 0.3689, 0.7246], ["O", 0.1002, 0.7051, 0.8426], ["O", 0.9938, 0.1901, 0.7252], ["La", 0.8916, 0.5499, 0.7562], ["Tb", 0.6133, 0.6341, 0.8764], ["Tb", 0.2187, 0.7596, 0.7083], ["O", 0.4355, 0.3725, 0.7959], ["Tb", 0.2797, 0.673, 0.8746], ["O", 0.6132, 0.3125, 0.9645], ["Tb", 0.4954, 0.5905, 0.8147], ["O", 0.4991, 0.9768, 0.6176], ["O", 0.1954, 0.5551, 0.7194], ["La", 0.923, 0.9942, 0.8665], ["O", 0.5022, 0.5427, 0.6594], ["La", 0.4864, 0.0179, 0.664], ["O", 0.7894, 0.665, 0.9068], ["La", 0.2797, 0.6073, 0.7664], ["O", 0.9914, 0.0016, 0.9101], ["O", 0.8816, 0.2451, 0.9659], ["La", 0.5087, 0.0415, 0.7615], ["O", 0.019, 0.0252, 0.6138], ["La", 0.7549, 0.0227, 0.7102], ["O", 0.001, 0.9896, 0.6747], ["Tb", 0.008, 0.376, 0.6983], ["O", 0.6934, 0.8262, 0.6135], ["Tb", 0.005, 0.1697, 0.938], ["O", 0.1126, 0.8049, 0.9601], ["O", 0.1147, 0.3768, 0.7883], ["O", 0.1827, 0.9698, 0.8052], ["O", 0.1237, 0.4473, 0.8579], ["La", 0.0449, 0.5846, 0.9433], ["Tb", 0.3351, 0.4948, 0.9369], ["Tb", 0.9166, 0.2204, 0.7677], ["Tb", 0.6166, 0.9545, 0.8409], ["O", 0.9962, 0.513, 0.6132], ["O", 0.2315, 0.8729, 0.6685], ["La", 0.6477, 0.3389, 0.8181], ["Tb", 0.7455, 0.8442, 0.7729], ["O", 0.802, 0.4008, 0.9165], ["Tb", 0.9831, 0.7805, 0.8107], ["O", 0.6211, 0.2805, 0.666], ["O", 0.0888, 0.6382, 0.9006], ["O", 0.8392, 0.2005, 0.6134], ["Tb", 0.5191, 0.4492, 0.753], ["O", 0.0129, 0.0174, 0.9658], ["O", 0.5226, 0.0585, 0.8113], ["O", 0.408, 0.5728, 0.8569], ["O", 0.8019, 0.6696, 0.7815], ["O", 0.7019, 0.5198, 0.721], ["O", 0.7078, 0.0225, 0.7583], ["O", 0.0148, 0.7233, 0.7212], ["Tb", 0.5086, 0.728, 0.641], ["O", 0.9507, 0.0444, 0.7856], ["Tb", 0.6577, 0.3012, 0.7115], ["O", 0.7698, 0.8313, 0.7257], ["Tb", 0.7038, 0.2053, 0.942], ["O", 0.6568, 0.815, 0.8158], ["O", 0.1518, 0.1811, 0.8479], ["Tb", 0.4825, 0.3388, 0.6455], ["O", 0.327, 0.6781, 0.8111], ["O", 0.3285, 0.8268, 0.7477], ["O", 0.3349, 0.1856, 0.6149], ["O", 0.641, 0.9094, 0.6676], ["La", 0.9089, 0.313, 0.8814], ["Tb", 0.1646, 0.6728, 0.641], ["O", 0.3229, 0.1714, 0.6719], ["Tb", 0.2997, 0.8624, 0.8197], ["O", 0.1472, 0.8313, 0.6147], ["Tb", 0.9256, 0.8325, 0.9404], ["O", 0.0707, 0.6565, 0.788], ["O", 0.176, 0.3462, 0.6784], ["O", 0.5069, 0.5149, 0.9628], ["O", 0.3425, 0.7033, 0.6719], ["O", 0.4115, 0.6921, 0.9118], ["O", 0.5561, 0.0648, 0.7105], ["La", 0.8493, 0.7336, 0.6976], ["O", 0.5467, 0.9927, 0.9581], ["Tb", 0.65, 0.4823, 0.9344], ["Tb", 0.6094, 0.8791, 0.9235], ["O", 0.406, 0.8814, 0.8587], ["O", 0.1873, 0.3164, 0.964], ["O", 0.7909, 0.1111, 0.9144]]}, "definitions": "The barrier for holes is the channel's valence edge less the insulator's, and that for electrons is the insulator's conduction edge less the channel's. By our own rule, the glass's valence edge passes over one filled level for every 20 anions, which in oxides usually puts it 0.2 to 0.7 eV under the highest, and with nitrogen can put it further. Its conduction edge passes over up to as many empty levels that are spread over fewer than ten atoms.", "run_times": ["r²SCAN and HSE06 on the channel's crystal in our DFT code (4 atoms): 11 s on 16 vCPUs (Intel Xeon).", "melt, quench and vibrations of the glass with PET-MAD, 6 runs (100 atoms): 1,572 to 2,591 s each on 4 vCPUs (AMD EPYC).", "r²SCAN relaxation of the glass in our DFT code, 6 runs (100 atoms): 212 to 774 s each on 16 vCPUs (AMD EPYC, Intel Xeon).", "levels of the glass in our DFT code, once with HSE06 and twice with dielectric-dependent PBE0, 6 runs (100 atoms): 297 to 565 s each on 16 vCPUs (AMD EPYC, Intel Xeon).", "melt and quench of the insulator on the channel with PET-MAD, 10 runs (277 atoms): 703 to 4,373 s each on 16 vCPUs (AMD EPYC, Intel Xeon).", "r²SCAN relaxation of the stack in our DFT code, 10 runs (367 atoms): 585 to 1,460 s each on 16 vCPUs (AMD EPYC, Intel Xeon)."]}